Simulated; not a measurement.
{"formula": "SrPd4SbAs2", "space_group": "P4/mmm", "property": "plasma frequency and Fermi velocity", "method": {"name": "r²SCAN", "program": "The DFT code and BoltzTraP2 26.3.1", "known_error": "In our tests on 28 metals, its plasma frequencies missed the measured ones by 13% in the median and were mostly too high, most of all in the magnets Fe and FeSn, at 1.7 and 2.6 times the measured."}, "notes": ["BoltzTraP2 interpolated the bands from 324 irreducible k-points. The sums over the Fermi surface are at 300 K, without spin–orbit coupling. The plasma frequency is Drude's, unscreened. All electrons are taken to have one mean free path λ, which isn't calculated. Correlations that make electrons heavier are left out."], "values": {"plasma_frequency_eV": 4.83, "rms_fermi_velocity_1e5_m_per_s": 6.53, "resistivity_times_mean_free_path_1e-16_ohm_m2": 14.0, "lowest_plasma_frequency_eV": 4.35, "highest_plasma_frequency_eV": 5.05, "resistivity_times_mean_free_path_along_best_axis_1e-16_ohm_m2": 12.8, "resistivity_times_mean_free_path_along_worst_axis_1e-16_ohm_m2": 17.2}, "structure": {"cell": {"a": 4.41, "c": 8.111}, "sites": [["Sr", "1a", 0, 0, 0], ["Pd", "4i", 0, 0.5, 0.3113], ["Sb", "1b", 0, 0, 0.5], ["As", "2h", 0.5, 0.5, 0.1562]], "relaxed_in": "r²SCAN", "starting_structure": "a calculated one from the Alexandria database"}, "ground_state": {"method": "r²SCAN", "program": "dft", "energy_above_hull_meV_per_atom": 30, "magnetic_order": "none"}, "notes_on_the_results": {"notes": ["The plasma frequency is 5.05 eV in the ab plane and 4.35 along c, with a root mean square of 4.83. On their own k-mesh, these sums have 0.41 states per eV and atom at the Fermi level.", "The resistivity times λ is 12.8 × 10⁻¹⁶ Ω m² in the ab plane and 17.2 along c, with a harmonic mean of 14.0."]}, "run_times": {"this_property": ["r²SCAN single point with band energies, 2 runs (8 atoms, 294 k-points): 11 s (bands at 60 k-points) and 16 s (bands at 135 k-points) on 4 vCPUs (AMD EPYC).", "r²SCAN single point with band energies, 3 runs (8 atoms, 294 k-points): from 10 s (bands at 324 k-points) to 15 s (bands at 320 k-points) on 16 vCPUs (AMD EPYC), summing to 37 s.", "BoltzTraP2, band interpolation and Boltzmann transport, 3 runs (8 atoms, 5 bands): from 5 s (60 irreducible k-points) to 6 s (324 irreducible k-points) on 4 vCPUs (AMD EPYC), summing to 16 s.", "Together these used 13 vCPU-minutes."]}}